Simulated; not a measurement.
{"formula": "Tl2Cd3PuF12", "space_group": "R-3m", "property": "electric field gradients and quadrupole couplings", "method": {"name": "r²SCAN+U (U = 1 eV on Pu)", "program": "dft", "known_error": "In our tests on 74 crystals, none a known magnet or with a U, 83 quadrupole couplings lay typically 10% from the measured ones, but small ones can be far off, and in four salts with nearly degenerate d orbitals Fe's Mössbauer splittings were mostly 1.6 to 3 times too large."}, "notes": ["The gradients are for atoms at rest. Vzz is the tensor's principal value of largest size. A site's number counts its element's sites in the structure's order.", "Spin–orbit coupling is left out, which can move the gradients at and beside Tl and Pu. In our tests it moved some heavy elements' by next to nothing, and Bi's in Bi₂Se₃ by over half.", "We haven't compared a gradient at Tl with measurement, so the known error doesn't cover it.", "The gradients are those of the magnetic state, whose order, uneven filling of the orbitals or slight distortion can give a site a gradient or an asymmetry that the structure's symmetry forbids. Where it makes a site's atoms differ, the largest is given.", "The remaining notes are on the crystal's structure and ground state.", "r²SCAN+U can choose the wrong magnetic order, or give one to a crystal that really has none."], "caution": "Some of these results are doubtful; see the notes after them.", "structure": {"cell": {"a": 7.759, "c": 21.523}, "sites": [["Tl", "6c", 0, 0, 0.4231], ["Cd", "9d", 0.5, 0, 0.5], ["Pu", "3a", 0, 0, 0], ["F", "18h", 0.1248, 0.8752, 0.937], ["F", "18h", 0.1468, 0.8532, 0.1924]], "relaxed_in": "r²SCAN+U (U = 1 eV on Pu)", "starting_structure": "a calculated one from the Alexandria database"}, "values": {"sites": {"Tl": {"Vzz_1e21_V_per_m2": 5.28, "asymmetry": 0.0}, "Cd": {"Vzz_1e21_V_per_m2": 10.2, "asymmetry": 0.87, "Vzz_axis": "at 77° to its shortest bond (to F)"}, "Pu": {"Vzz_1e21_V_per_m2": null}, "F1": {"Vzz_1e21_V_per_m2": 4.91, "asymmetry": 0.4}, "F2": {"Vzz_1e21_V_per_m2": -6.07, "asymmetry": 0.41}}}, "ground_state": {"method": "r²SCAN+U", "program": "dft", "energy_above_hull_meV_per_atom": 119, "magnetic_order": "ferromagnetic", "kind_of_order_is_decided_in_this_method": false}, "notes_on_the_results": {"notes": ["In 10²¹ V/m², Vzz comes out as −62.1 (asymmetry 0.00) at Pu. That isn't given as a value, since the f shell may be partly filled, and this calculation can't be relied on for which of its orbitals are filled.", "Where the asymmetry is near 1, Vzz's sign and axis say little.", "The remaining notes are on the crystal's structure and ground state.", "The ground state's moments on plutonium are the spins alone, without the orbital moments that spin–orbit coupling brings. The real moments on plutonium, and their order, may be quite different, or they may vanish.", "The magnetic order is undecided, since the lowest states are too close to rank with confidence. The spins lie 7.8 Å or more apart and hardly couple, so they would be paramagnetic at all but the lowest temperatures.", "The electrons with a U may settle in several states, and this is the lowest that a search found in this cell."]}, "run_times": {"this_property": ["r²SCAN+U single point with electric field gradients (18 atoms, 128 k-points, spin-polarised): 23 s on 16 vCPUs (Intel Xeon)."]}}